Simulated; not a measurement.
{"formula": "Zr5TiZn6", "space_group": "Cmmm", "property": "magnetic ground state among collinear orders", "method": {"name": "r²SCAN", "program": "dft", "known_error": "On metals with no moment on V to Ni or in an f shell in our tests, it told rightly whether a magnet has a net moment or is an antiferromagnet in 4 of 7, gave moments to 7 of 18 that have no magnetic order, and made weak magnets' moments several times too large. Its competing phases and elements may have used any of our builds. Put on one zero, their energies agreed within 0.13 meV per atom in nine of ten, but about one magnetic run in fifty ended in another state."}, "notes": ["The moments are spins alone, and a site's is that within a sphere whose radius is about 0.4 of its atom's shortest bond."], "caution": "Some of these results are doubtful; see the notes after them.", "structure": {"cell": {"a": 4.653, "b": 13.961, "c": 6.592}, "sites": [["Zr", "2a", 0, 0, 0], ["Zr", "4i", 0, 0.3306, 0], ["Zr", "4j", 0, 0.3346, 0.5], ["Ti", "2d", 0, 0, 0.5], ["Zn", "4l", 0, 0.5, 0.2571], ["Zn", "8n", 0, 0.1619, 0.2588]], "relaxed_in": "r²SCAN", "starting_structure": "a calculated one from the Alexandria database"}, "values": {"magnetic_order": "antiferromagnetic", "kind_of_order_is_decided_in_this_method": false, "net_moment_μB_per_formula_unit": 0.0, "site_moments_μB": {"Ti": [0.43, -0.43]}, "list_of_orders": [{"order": "the ground state's order (spins opposed in all of the Ti–Ti pairs at 4.65 Å and all at 6.59 Å)", "energy_meV_per_magnetic_atom": -1.9}, {"order": "spins opposed in all of the Ti–Ti pairs at 4.65 Å and none at 6.59 Å", "energy_meV_per_magnetic_atom": -0.7}, {"order": "no moments", "energy_meV_per_magnetic_atom": 0}]}, "ground_state": {"method": "r²SCAN", "program": "dft", "energy_above_hull_meV_per_atom": 15}, "notes_on_the_results": {"notes": ["By their coarse meshes of k-points, the list's energies can be several meV off.", "The magnetic order is undecided, since the lowest states are too close to rank with confidence. The values are for one of them. Spins are opposed in all of the Ti–Ti pairs at 4.65 Å and in all at 6.59 Å. The spins form alternating (111) layers, 3.7 Å apart. Only some starts reach its moments, and DFT often gives such a metal moments that the real one lacks, so this one's may not be real.", "This is the lowest state found from nine collinear starts. The list's distances and energies, per Ti, are from rougher runs with fewer k-points, on the structure relaxed from parallel spins. With the full k-points, and relaxed only where that promised a gain, this state lies 1.6 meV per Ti below the state without moments. Relaxing this order promised next to no gain, so its structure is the one to which the parallel start relaxed."]}}